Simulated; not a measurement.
{"series": "Films of Ni5Ga3 (space group Cmmm) with diffuse faces", "what_changes": "the face and the current's direction", "about": "These values are gathered from the members' own records, and the series may have further members that aren't given here. A pair of members is compared in the methods that have both. The methods disagree on it if two put it in opposite orders, each by more than any stated margin, and it's otherwise too close to tell if one is within that margin. Signs are counted likewise. A percentage is null where the mean size is within the margin. Agreement between methods doesn't show that they're right.", "quantities": [{"quantity": "the resistivity at 10 nm and 295 K, in µΩ cm", "methods_and_checks": ["Plane-wave PAW DFT, on perfect crystals, each at its functional's own 0 K lattice. Each film or square line is a flawless single crystal at 295 K, with the bulk's bands, and with walls that are assumed to scatter every electron diffusely. Grain boundaries, liners, surface states and confinement are left out, so the narrowest widths only show that model's limit. It's solved in the relaxation-time approximation, in which each state takes the transport time of the nearest patch of the Fermi surface in the bulk's full Boltzmann solution for scattering by phonons. A mean is over 192 evenly spread orientations, as for long grains in series. This model passed its lab check on elemental metals' films. With diffuse faces the main method differed from 16 measured rises in resistivity of thin single-crystal films, of 6 elemental metals and nearly all from one laboratory, by 39% on average (12 too low), where our limit for passing is 50%, and gave about half of the one magnet's. It differed from 12 less certain values by a factor of 1.5 on average. An earlier study of this model missed a stricter limit on more films. Lines are unchecked. No compound has a firm check. The indices count a conventional cell whose a, b and c are 6.68, 7.44 and 3.70 Å."], "members": [{"member": "(001), with the current along [110]", "r²SCAN": 21.0, "PBEsol": 20.7, "RPBE": 23.7}, {"member": "(001), with the current at right angles to [110]", "r²SCAN": 20.3, "PBEsol": 20.1, "RPBE": 23.1}, {"member": "(100), with the current along [001]", "r²SCAN": 19.7, "PBEsol": 19.6, "RPBE": 22.9}, {"member": "(100), with the current at right angles to [001]", "r²SCAN": 27.6, "PBEsol": 26.6, "RPBE": 29.9}, {"member": "(010), with the current along [001]", "r²SCAN": 17.2, "PBEsol": 17.3, "RPBE": 20.4}, {"member": "(010), with the current at right angles to [001]", "r²SCAN": 17.2, "PBEsol": 17.5, "RPBE": 20.1}, {"member": "(110), with the current along [001]", "r²SCAN": 18.8, "PBEsol": 18.8, "RPBE": 22.1}, {"member": "(110), with the current at right angles to [001]", "r²SCAN": 19.9, "PBEsol": 19.7, "RPBE": 22.9}, {"member": "(101), with the current along [010]", "r²SCAN": 24.8, "PBEsol": 24.0, "RPBE": 27.4}, {"member": "(101), with the current at right angles to [010]", "r²SCAN": 16.9, "PBEsol": 17.2, "RPBE": 20.0}, {"member": "(011), with the current along [100]", "r²SCAN": 17.5, "PBEsol": 17.7, "RPBE": 20.6}, {"member": "(011), with the current at right angles to [100]", "r²SCAN": 23.2, "PBEsol": 22.7, "RPBE": 26.1}, {"member": "(111), with the current along [1-10]", "r²SCAN": 20.3, "PBEsol": 20.1, "RPBE": 23.2}, {"member": "(111), with the current at right angles to [1-10]", "r²SCAN": 20.5, "PBEsol": 20.4, "RPBE": 23.5}], "agreement": {"margin": 0.2, "all methods": {"on_each_member's_sign": {"agree": 14, "disagree": 0}, "on_each_pair's_order": {"agree": 79, "disagree": 0, "too_close_to_tell": 12}}, "PBEsol against r²SCAN": {"on_each_member's_sign": {"agree": 14, "disagree": 0}, "on_each_pair's_order": {"agree": 84, "disagree": 0, "too_close_to_tell": 7}, "mean_difference": -0.179, "mean_absolute_difference_as_percent_of_the_mean_size": 1.5, "mean_absolute_difference_in_changes_between_members_as_percent_of_their_mean_size": 12.7}, "RPBE against r²SCAN": {"on_each_member's_sign": {"agree": 14, "disagree": 0}, "on_each_pair's_order": {"agree": 81, "disagree": 0, "too_close_to_tell": 10}, "mean_difference": 2.93, "mean_absolute_difference_as_percent_of_the_mean_size": 14.4, "mean_absolute_difference_in_changes_between_members_as_percent_of_their_mean_size": 8.8}}}]}